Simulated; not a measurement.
{"formula": "La3FeO6", "space_group": "Cmc2_1", "property": "effective masses", "method": {"name": "r²SCAN+U without spin–orbit coupling or phonons, as the bare bands' conductivity masses, averaged over each edge's carriers at 300 K", "program": "The DFT code and BoltzTraP2 26.3.1"}, "notes": ["A carrier's mass is the harmonic mean over directions.", "The distance to the next band is the least at one k-point, among the states within 0.1 eV of the edge.", "A density-of-states mass is that of one band with both spins which would hold as many carriers.", "The moments are held in their order, which a real crystal may have lost at 300 K. Another order, even of nearly the same energy, can halve or double a heavy mass.", "These masses can depend strongly on the U, and with the same U two codes differed by a quarter in one of our tests. Real carriers in such a crystal may hop as small polarons, which are left out.", "Coordinates of k are in the reciprocal axes of the conventional cell.", "The remaining notes are on the crystal's structure and ground state.", "In our tests on oxides, the gap in r²SCAN with a U missed measured ones by 0.5 eV on average, and was about as often too wide as too narrow.", "r²SCAN+U can choose the wrong magnetic order, or give one to a crystal that really has none."], "caution": "Some of these results are doubtful; see the notes after them.", "values": {"electron_mass_mₑ": 8.6, "electron_masses_by_direction_mₑ": {"along a": 6.7, "along b": 9.0, "along c": 11}, "electron_density_of_states_mass_mₑ": 5.5, "effective_density_of_conduction_states_at_300_K_per_cm3": 3.2e+20, "conduction_bottom_at": "Γ", "distance_to_the_next_conduction_band_of_its_spin_eV": 0.0, "distance_to_the_conduction_bottom_of_the_other_spin_eV": 1.06, "hole_mass_mₑ": 6.8, "hole_masses_by_direction_mₑ": {"along c": 4.4, "along b": 5.5, "along a": 30}, "hole_density_of_states_mass_mₑ": 5.5, "effective_density_of_valence_states_at_300_K_per_cm3": 3.2e+20, "valence_top_at": "zone-boundary point k = (0.5, 0.5, 0)", "distance_to_the_next_valence_band_of_its_spin_eV": 0.0, "distance_to_the_valence_top_of_the_other_spin_eV": 0.44}, "structure": {"cell": {"a": 9.404, "b": 11.831, "c": 5.713}, "sites": [["La", "4a", 0, 0.1053, 0], ["La", "8b", 0.1937, 0.393, 0.0374], ["Fe", "4a", 0, 0.3083, 0.5729], ["O", "4a", 0, 0.2855, 0.2449], ["O", "4a", 0, 0.455, 0.7058], ["O", "8b", 0.1521, 0.2397, 0.7397], ["O", "8b", 0.1594, 0.0116, 0.2713]], "relaxed_in": "r²SCAN+U (U = 2.5 eV on Fe)", "starting_structure": "a calculated one from the Materials Project"}, "ground_state": {"method": "r²SCAN+U", "program": "dft", "energy_above_hull_meV_per_atom": 10, "magnetic_order": "ferromagnetic"}, "notes_on_the_results": {"on_the_method": {"known_error": "We have no test on magnets or on bands as narrow as its electrons' and holes', whose masses depend strongly on the functional and the U, and whose real carriers often hop as small polarons."}}, "run_times": {"this_property": ["r²SCAN+U single point with band energies, 6 runs (20 atoms, 128 k-points, spin-polarised): from 48 s (bands at 72 k-points) to 5.4 min (bands at 320 k-points) on 16 vCPUs, summing to 17 min.", "BoltzTraP2, band interpolation and Boltzmann transport (20 atoms, 18 bands, 292 irreducible k-points): 8 s on 4 vCPUs (AMD EPYC).", "Together these used 4.6 vCPU-hours."]}}